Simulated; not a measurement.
{"formula": "PbMg(BO3)2", "space_group": "R-3", "property": "electric field gradients and quadrupole couplings", "method": {"name": "r²SCAN", "program": "dft", "known_error": "In our tests on 74 crystals, 83 quadrupole couplings of various elements lay typically 10% from the measured ones, and within 25% four times in five, though small ones can be far off."}, "notes": ["The gradients are for atoms at rest. Vzz is the tensor's principal value of largest size. A coupling is the size of eQVzz/h, for the isotope's tabulated quadrupole moment Q (Stone, IAEA, INDC(NDS)-0833, 2021).", "Spin–orbit coupling is left out, which can move the gradients at and beside Pb. In our tests it moved some heavy elements' by next to nothing, and Bi's in Bi₂Se₃ by over half.", "We haven't compared a gradient at Pb with measurement, so the known error doesn't cover it.", "The remaining notes are on the crystal's structure and ground state.", "The gap in r²SCAN is typically 20 to 30% too narrow, by our tests."], "structure": {"cell": {"a": 4.799, "c": 15.261}, "sites": [["Pb", "3a", 0, 0, 0], ["Mg", "3b", 0, 0, 0.5], ["B", "6c", 0, 0, 0.2494], ["O", "18f", 0.0134, 0.2932, 0.249]], "relaxed_in": "r²SCAN", "starting_structure": "a calculated one, made by putting other elements into a structure from the Materials Project or the Crystallography Open Database and relaxing it with the learned potential PET-OMat"}, "values": {"sites": {"Pb": {"Vzz_1e21_V_per_m2": -5.74, "asymmetry": 0.0}, "Mg": {"Vzz_1e21_V_per_m2": -0.56, "asymmetry": 0.0, "isotope": "25Mg", "quadrupole_coupling_size_MHz": 2.69, "highest_NQR_line_MHz": 0.807}, "B": {"Vzz_1e21_V_per_m2": 2.74, "asymmetry": 0.0, "Vzz_axis": "along c", "isotope": "11B", "quadrupole_coupling_size_MHz": 2.69, "highest_NQR_line_MHz": 1.35}, "O": {"Vzz_1e21_V_per_m2": -8.36, "asymmetry": 0.78, "isotope": "17O", "quadrupole_coupling_size_MHz": 5.17, "highest_NQR_line_MHz": 1.42}}}, "ground_state": {"method": "r²SCAN", "program": "dft", "energy_above_hull_meV_per_atom": 0, "magnetic_order": "none"}, "notes_on_the_results": {"notes": ["By Löwdin's projections, B's p orbital along the axis of Vzz holds 0.52 electrons, and the two across it 0.64 each on average. These counts move charge from anions to cations, so they compare only between sites with like neighbours, and to about 0.03 electron. In our tests an imbalance of under 0.2 electron followed the gradient poorly."]}, "run_times": {"this_property": ["r²SCAN single point with electric field gradients (10 atoms, 432 k-points): 12 s on 4 vCPUs (Intel Xeon).", "r²SCAN single point (10 atoms, 432 k-points): 27 s on 4 vCPUs (Intel Xeon).", "Together these used 2.6 vCPU-minutes."]}}